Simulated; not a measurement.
{"formula": "Ge(SO4)2", "space_group": "C2/c", "property": "spin–orbit splittings at the band edges", "method": {"name": "r²SCAN with spin–orbit coupling", "program": "dft", "known_error": "In our tests on 11 semiconductors with no atom heavier than tellurium, r²SCAN's split-off energies were typically 5% under the measured ones (in Carrier and Wei, arXiv:cond-mat/0403409), while its gaps are usually too narrow, and its spin splittings have had only one test against measurement (Sakano et al., arXiv:1205.3005)."}, "notes": ["The bands, and so the gap, were made self-consistent with spin–orbit coupling, with no atom moved.", "The crystal has an inversion, which with time reversal keeps every level twofold, so no band's spins are split.", "Coordinates of k are in the reciprocal axes of the conventional cell.", "The remaining notes are on the crystal's structure and ground state.", "The gap in r²SCAN+rVV10 is typically 20 to 30% too narrow, by our tests."], "values": {"r²SCAN_gap_without_the_coupling_eV": 4.82, "r²SCAN_gap_with_the_coupling_eV": 4.82, "valence_top_at": "near k = (0, 0.67, 0)", "conduction_bottom_at": "Γ", "valence_spin_splitting_meV": 0, "valence_spin_splitting_coefficient_α_eV_Å": 0, "conduction_spin_splitting_meV": 0, "conduction_spin_splitting_coefficient_α_eV_Å": 0}, "structure": {"cell": {"a": 12.419, "b": 6.694, "c": 8.568, "beta": 127.56}, "sites": [["Ge", "4e", 0, 0.0124, 0.25], ["S", "8f", 0.0892, 0.2385, 0.5446], ["O", "8f", 0.0532, 0.2194, 0.1474], ["O", "8f", 0.0869, 0.1871, 0.7147], ["O", "8f", 0.1536, 0.0632, 0.511], ["O", "8f", 0.1535, 0.4249, 0.5804]], "relaxed_in": "r²SCAN+rVV10", "starting_structure": "a calculated one from the Alexandria database"}, "ground_state": {"method": "r²SCAN+rVV10", "program": "dft", "energy_above_hull_meV_per_atom": 67, "magnetic_order": "none"}, "notes_on_the_results": {"notes": ["Without the coupling, neither edge is a threefold level that lies clear of the other bands, so no split-off energy is given.", "The remaining notes are on the crystal's structure and ground state.", "The crystal lies 67 meV per atom above another structure of this formula, one from our own calculations in space group P-3, whose strongest bonds, judged by their lengths, form layers."]}, "run_times": {"this_property": ["r²SCAN single point (22 atoms, 36 k-points): 13 s on 4 vCPUs (AMD EPYC).", "r²SCAN single point (22 atoms, 144 k-points): 11 s on 16 vCPUs (AMD EPYC).", "r²SCAN single point with band energies, 2 runs (22 atoms, 36 k-points): 7 s (bands at 34 k-points) and 12 s (bands at 76 k-points) on 16 vCPUs (AMD EPYC).", "r²SCAN single point with band energies (22 atoms, 36 k-points, bands at 15 k-points): 13 s on 4 vCPUs (AMD EPYC).", "r²SCAN+SOC single point with band energies (22 atoms, 36 k-points, with a search for the band edges over many further k-points): 20 s on 16 vCPUs (AMD EPYC).", "Together these used 15 vCPU-minutes."]}}